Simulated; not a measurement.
{"formula": "Tl3SrNi2F9", "space_group": "P-3m1", "property": "effective masses", "method": {"name": "r²SCAN+U without spin–orbit coupling or phonons, as the bare bands' conductivity masses, averaged over each edge's carriers at 300 K", "program": "The DFT code and BoltzTraP2 26.3.1"}, "notes": ["A carrier's mass is the harmonic mean over directions.", "The distance to the next band is the least at one k-point, among the states within 0.1 eV of the edge.", "Spin–orbit coupling on its heavy atoms can change the masses markedly.", "The moments are held in their order, which a real crystal may have lost at 300 K. Another order, even of nearly the same energy, can halve or double a heavy mass.", "These masses can depend strongly on the U, and with the same U two codes differed by a quarter in one of our tests. Real carriers in such a crystal may hop as small polarons, which are left out.", "The remaining notes are on the crystal's structure and ground state.", "In our tests on five chlorides and bromides, the gap in r²SCAN with a U was up to 1.5 eV too narrow. We have tested no fluoride, whose gap may be several eV too narrow.", "With spin–orbit coupling a gap in r²SCAN+U is usually too narrow, so it needn't be nearer the real one than the gap without.", "r²SCAN+U can choose the wrong magnetic order, or give one to a crystal that really has none."], "caution": "Some of these results are doubtful; see the notes after them.", "values": {"electron_mass_mₑ": 0.57, "electron_density_of_states_mass_mₑ": 1.2, "effective_density_of_conduction_states_at_300_K_per_cm3": 3.5e+19, "conduction_bottom_at": "L", "distance_to_the_next_conduction_band_of_its_spin_eV": 0.61, "hole_mass_mₑ": 4.6, "hole_masses_by_direction_mₑ": {"in the ab plane": 3.3, "along c": 26}, "hole_density_of_states_mass_mₑ": 11, "effective_density_of_valence_states_at_300_K_per_cm3": 9.1e+20, "valence_top_at": "H", "distance_to_the_next_valence_band_of_its_spin_eV": 0.16}, "structure": {"cell": {"a": 5.965, "c": 7.677}, "sites": [["Tl", "1a", 0, 0, 0], ["Tl", "2d", "1/3", "2/3", 0.2914], ["Sr", "1b", 0, 0, 0.5], ["Ni", "2d", "1/3", "2/3", 0.8465], ["F", "3e", 0.5, 0, 0], ["F", "6i", 0.1764, 0.8236, 0.6995]], "relaxed_in": "r²SCAN+U (U = 2.4 eV on Ni)", "starting_structure": "a calculated one from the Alexandria database"}, "ground_state": {"method": "r²SCAN+U", "program": "dft", "energy_above_hull_meV_per_atom": 32, "magnetic_order": "antiferromagnetic"}, "notes_on_the_results": {"on_the_method": {"known_error": "We have no test on magnets or on bands as narrow as its holes', whose masses depend strongly on the functional and the U, and whose real carriers often hop as small polarons."}}, "run_times": {"this_property": ["r²SCAN+U single point with band energies, 6 runs (15 atoms, 240 k-points, spin-polarised): from 20 s (bands at 231 k-points) to 1.9 min (bands at 320 k-points) on 16 vCPUs, summing to 6.7 min.", "BoltzTraP2, band interpolation and Boltzmann transport (15 atoms, 8 bands, 521 irreducible k-points): 19 s on 4 vCPUs (AMD EPYC).", "Together these used 1.8 vCPU-hours."]}}